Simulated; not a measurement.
{"series": "Reduction of W(VI) with 4 × fluoride, at a net charge of q, to W(V), with a proton for each electron", "what_changes": "the net charge q, by protons", "about": "These values are gathered from the members' own records, and the series may have further members that aren't given here. A pair of members is compared in the methods that have both. The methods disagree on it if two put it in opposite orders, each by more than any stated margin, and it's otherwise too close to tell if one is within that margin. Signs are counted likewise. A percentage is null where the mean size is within the margin. Agreement between methods doesn't show that they're right.", "quantities": [{"quantity": "standard potential against the hydrogen electrode, in V, with no outer waters", "methods_and_checks": ["Single points in def2-TZVPD and SMD water, with any CCSD(T) in a local approximation (DLPNO) and near its basis limit, on B3LYP-D4's structures and vibrations of the lowest forms that a learned potential proposed, at 25 °C. Each species' form was chosen by ωB97M-V, allowing for outer waters, and so needn't be its lowest without them, or in another method. Against 76 potentials that were measured, or follow from measured constants, ωB97M-V's values with no outer waters were 0.47 V off on average (83% of their mean size), with a mean error of +0.43. The other methods' average misses were: PBE0-D3(BJ) 0.36, r²SCAN-D4 0.27, LC-ωPBE-D3(BJ) 0.44, CCSD(T) 0.29 (on 12). Between like-charged cases that differ only in the ion or the ligand, the 104 changes were off by 29% of their measured mean size, and 99% of the 83 of 0.2 V or more had the right sign. Within one oxidation state, the 46 changes were off by 18% of their measured mean size, and 100% of the 35 of 0.2 V or more had the right sign. The check of ωB97M-V, whose marks were 0.3 V, 50% and 85%, was missed."], "members": [{"member": "q = 0", "note": "[WOF₄(H₂O)] + H⁺ + e⁻ ⇌ [WF₄(OH)(H₂O)].", "ωB97M-V": -0.49, "PBE0-D3(BJ)": -0.58, "r²SCAN-D4": -0.89, "LC-ωPBE-D3(BJ)": -0.4}, {"member": "q = −1", "note": "[WOF₄(OH)]⁻ + H⁺ + e⁻ ⇌ [WOF₄(H₂O)]⁻.", "ωB97M-V": -0.22, "PBE0-D3(BJ)": -0.35, "r²SCAN-D4": -0.69, "LC-ωPBE-D3(BJ)": -0.17}, {"member": "q = −2", "note": "[WO₂F₄]²⁻ + H⁺ + e⁻ ⇌ [WOF₄(OH)]²⁻.", "ωB97M-V": -0.42, "PBE0-D3(BJ)": -0.54, "r²SCAN-D4": -0.84, "LC-ωPBE-D3(BJ)": -0.34}], "agreement": {"margin": 0.05, "all methods": {"on_each_member's_sign": {"agree": 3, "disagree": 0}, "on_each_pair's_order": {"agree": 2, "disagree": 0, "too_close_to_tell": 1}}, "PBE0-D3(BJ) against ωB97M-V": {"on_each_member's_sign": {"agree": 3, "disagree": 0}, "on_each_pair's_order": {"agree": 2, "disagree": 0, "too_close_to_tell": 1}, "mean_difference": -0.113, "mean_absolute_difference_as_percent_of_the_mean_size": 30.1, "mean_absolute_difference_in_changes_between_members_as_percent_of_their_mean_size": 14.8}, "r²SCAN-D4 against ωB97M-V": {"on_each_member's_sign": {"agree": 3, "disagree": 0}, "on_each_pair's_order": {"agree": 2, "disagree": 0, "too_close_to_tell": 1}, "mean_difference": -0.43, "mean_absolute_difference_as_percent_of_the_mean_size": 114.2, "mean_absolute_difference_in_changes_between_members_as_percent_of_their_mean_size": 25.9}, "LC-ωPBE-D3(BJ) against ωB97M-V": {"on_each_member's_sign": {"agree": 3, "disagree": 0}, "on_each_pair's_order": {"agree": 3, "disagree": 0}, "mean_difference": 0.0733, "mean_absolute_difference_as_percent_of_the_mean_size": 19.5, "mean_absolute_difference_in_changes_between_members_as_percent_of_their_mean_size": 14.8}}}, {"quantity": "standard potential against the hydrogen electrode, in V, with 12 outer waters", "methods_and_checks": ["Single points in def2-TZVPD and SMD water, with any CCSD(T) in a local approximation (DLPNO) and near its basis limit, on B3LYP-D4's structures and vibrations of the lowest forms that a learned potential proposed, at 25 °C. Any CCSD(T) has ωB97M-V's outer waters. All methods share their arrangements, which scatter by about 6 kJ/mol a solute, so small differences between members may be chance. Against 76 potentials that were measured, or follow from measured constants, ωB97M-V's values with 12 outer waters were 0.20 V off on average (34% of their mean size), with a mean error of +0.12. The other methods' average misses were: PBE0-D3(BJ) 0.19, r²SCAN-D4 0.31, CCSD(T) 0.08 (on 12). Between like-charged cases that differ only in the ion or the ligand, the 104 changes were off by 35% of their measured mean size, and 96% of the 83 of 0.2 V or more had the right sign. Within one oxidation state, the 46 changes were off by 14% of their measured mean size, and 100% of the 35 of 0.2 V or more had the right sign. The check of ωB97M-V, whose marks were 0.3 V, 50% and 85%, was passed."], "members": [{"member": "q = −1", "note": "[WOF₄(OH)]⁻ + H⁺ + e⁻ ⇌ [WOF₄(H₂O)]⁻.", "ωB97M-V": 0.01, "PBE0-D3(BJ)": -0.15, "r²SCAN-D4": -0.43}, {"member": "q = −2", "note": "[WO₂F₄]²⁻ + H⁺ + e⁻ ⇌ [WOF₄(OH)]²⁻.", "ωB97M-V": -0.28, "PBE0-D3(BJ)": -0.39, "r²SCAN-D4": -0.7}], "agreement": {"margin": 0.05, "all methods": {"on_each_member's_sign": {"agree": 1, "disagree": 0, "too_close_to_tell": 1}, "on_each_pair's_order": {"agree": 1, "disagree": 0}}, "PBE0-D3(BJ) against ωB97M-V": {"on_each_member's_sign": {"agree": 1, "disagree": 0, "too_close_to_tell": 1}, "on_each_pair's_order": {"agree": 1, "disagree": 0}, "mean_difference": -0.135, "mean_absolute_difference_as_percent_of_the_mean_size": 93.1, "mean_absolute_difference_in_changes_between_members_as_percent_of_their_mean_size": 17.2}, "r²SCAN-D4 against ωB97M-V": {"on_each_member's_sign": {"agree": 1, "disagree": 0, "too_close_to_tell": 1}, "on_each_pair's_order": {"agree": 1, "disagree": 0}, "mean_difference": -0.43, "mean_absolute_difference_as_percent_of_the_mean_size": 296.6, "mean_absolute_difference_in_changes_between_members_as_percent_of_their_mean_size": 6.9}}}]}